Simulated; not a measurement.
{"formula": "Cu5AlP", "space_group": "P4/mmm", "property": "relaxed structure and formation energy", "method": {"name": "r²SCAN", "program": "dft", "known_error": "On alloys and other crystals with few anions or none in our tests, it missed measured formation enthalpies by 0.05 eV per atom and volumes by 1.5% on average. Its competing phases and elements may have used any of our builds. Put on one zero, their energies agreed within 0.13 meV per atom in nine of ten, but about one magnetic run in fifty ended in another state."}, "notes": ["A learned potential took the relaxation's first steps, and DFT finished it. No distortion of lower symmetry was looked for, except any that an order of spins or orbitals brings, so the crystal may be unstable against one.", "The hull is built from a list of measured and predicted phases of these elements, in the same method. Most of those were relaxed by a learned potential and then loosely by DFT, which in a few left the potential's cell as it was.", "In our tests the cohesive energies of 22 transition metals missed by 0.4 eV per atom on average, and a compound carries its elements' errors in proportion.", "The states at the Fermi level are averaged over about 0.1 eV.", "A label such as Cu1 counts that element's sites, in the structure's order.", "The formation energy is relative to fcc Cu, fcc Al and black P (measured enthalpies usually start from red P or else from white P, which lies higher).", "Our list of phases has no other structure of this formula, so none was compared."], "values": {"formation_energy_eV_per_atom": -0.119, "energy_above_hull_meV_per_atom": 94, "cohesive_energy_eV_per_atom": 3.9, "band_gap_eV": 0.0, "states_at_fermi_level_per_eV_per_atom": 0.28, "unenhanced_sommerfeld_coefficient_mJ_per_K2_per_mol_of_atoms": 0.67, "density_g_per_cm3": 7.01, "volume_Å3_per_atom": 12.7, "magnetic_order": "none", "dimensions_of_bonding": 3, "is_polar": false, "nearest_neighbours_Å": {"Cu–P": 2.33, "Cu–Al": 2.57, "Cu–Cu": 2.57}, "neighbours": {"Cu1": "8 Cu at 2.57 Å and 4 Al at 2.68 Å [cuboctahedron]", "Cu2": "2 P at 2.33 Å (109° apart), 7 Cu (2 at 2.57, 4 at 2.68 and 1 at 2.72 Å) and 2 Al at 2.57 Å", "Al": "12 Cu (8 at 2.57 and 4 at 2.68 Å) [cuboctahedron]", "P": "8 Cu at 2.33 Å [PCu₈ cube]"}, "shortest_distances_of_other_pairs_Å": {"Al–Al": 3.79}, "lowest_mixture_of_other_formulas": [{"formula": "Cu", "share_of_atoms": 0.714}, {"formula": "AlP", "space_group": "F-43m", "share_of_atoms": 0.286, "formation_energy_eV_per_atom": -0.746, "structure_is_from": "the Materials Project"}], "energy_above_that_mixture_meV_per_atom": 94}, "structure": {"cell": {"a": 3.786, "c": 6.206}, "sites": [["Cu", "1a", 0, 0, 0], ["Cu", "4i", 0, 0.5, 0.2806], ["Al", "1c", 0.5, 0.5, 0], ["P", "1b", 0, 0, 0.5]], "relaxed_in": "r²SCAN", "before_relaxation": {"source": "a calculated one from the Alexandria database", "space_group": "P4/mmm", "cell": {"a": 3.813, "c": 6.311}, "sites": [["Cu", "1a", 0, 0, 0], ["Cu", "4i", 0, 0.5, 0.2812], ["Al", "1c", 0.5, 0.5, 0], ["P", "1b", 0, 0, 0.5]]}}, "notes_on_the_results": {"notes": ["No lower state came from starting with parallel spins."]}, "run_times": {"relaxation_and_ground_state": ["The learned potential PET-MAD, first guess at the structure, which DFT may not use (7 atoms): 12 s on 4 vCPUs (AMD EPYC).", "r²SCAN single point, 5 runs (7 atoms): from 6 s (100 k-points, spin-polarised) to 16 s (968 k-points) on 4 vCPUs (AMD EPYC), summing to 49 s.", "r²SCAN relaxation (7 atoms, 392 k-points, 6 steps): 17 s on 4 vCPUs (AMD EPYC).", "r²SCAN relaxation (7 atoms, 968 k-points, 5 steps): 8 s on 16 vCPUs (AMD EPYC).", "r²SCAN single point with band energies (7 atoms, 512 k-points, bands at 233 k-points): 19 s on 4 vCPUs (AMD EPYC).", "Together these used 8.6 vCPU-minutes."]}}